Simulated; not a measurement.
{"formula": "CdCoCl4", "space_group": "C2/m", "property": "band gap", "method": {"name": "HSE06, without phonons or spin–orbit coupling", "program": "dft", "known_error": "In our tests on 44 magnetic insulators of 3d metals, HSE06 missed the measured gap, mostly an edge of absorption, by 0.7 eV on average, and was usually too wide."}, "notes": ["Whether the gap is direct is judged in the zone of the magnetic cell, which is twice as large as the crystal's primitive cell and folds its bands.", "Excitations within a partly filled d shell can absorb light far below this gap.", "The remaining notes are on the crystal's structure and ground state.", "r²SCAN+U+rVV10 can choose the wrong magnetic order, or give one to a crystal that really has none."], "structure": {"cell": {"a": 13.16, "b": 3.682, "c": 6.455, "beta": 118.89}, "sites": [["Cd", "2a", 0, 0, 0], ["Co", "2d", 0, 0.5, 0.5], ["Cl", "4i", 0.1176, 0, 0.7665], ["Cl", "4i", 0.3788, 0, 0.6934]], "relaxed_in": "r²SCAN+U+rVV10 (U = 2.3 eV on Co)", "starting_structure": "a calculated one from the Alexandria database"}, "values": {"band_gap_eV": 4.37, "gap_type": "indirect, but nearly direct", "least_direct_gap_eV": 4.39, "sizes_of_the_largest_moments_within_atomic_spheres_μB": {"Co": 2.7}}, "ground_state": {"method": "r²SCAN+U+rVV10", "program": "dft", "energy_above_hull_meV_per_atom": 16, "band_gap_eV": 3.32, "magnetic_order": "antiferromagnetic"}, "run_times": {"this_property": ["HSE06 single point with band energies (12 atoms, 25 k-points, bands at 8 k-points, spin-polarised): 1.9 min on 16 vCPUs (Intel Xeon)."]}}